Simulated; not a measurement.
{"formula": "C24H48N2O2", "space_group": "P-1", "property": "band gap under pressure", "method": {"name": "r²SCAN+rVV10, from cells of slightly less and more volume with the shape and atoms relaxed, at 0 K", "program": "dft", "known_error": "In our tests of r²SCAN on nine mostly stiff crystals without moments, the gap's dE/d ln V was on average 1.0 eV from the measured one and its dE/dP 7 meV per GPa, though a soft crystal's error per GPa can be many times that."}, "notes": ["Its molecules, chains or layers are only weakly bound to one another, so the modulus, and any slope per GPa, is rough.", "The remaining notes are on the crystal's structure and ground state.", "In a crystal of molecules, the gap in r²SCAN+rVV10 was typically 35 to 45% narrower than by G₀W₀ in our tests."], "structure": {"cell": {"a": 5.094, "b": 10.122, "c": 11.069, "alpha": 84.75, "beta": 79.75, "gamma": 80.05}, "sites": [["C", "2i", 0.0159, 0.4105, 0.1563], ["C", "2i", 0.0161, 0.1817, 0.2664], ["C", "2i", 0.0494, 0.6668, 0.72], ["C", "2i", 0.3122, 0.3701, 0.1011], ["C", "2i", 0.3102, 0.1383, 0.2086], ["C", "2i", 0.3493, 0.3495, 0.5907], ["C", "2i", 0.3794, 0.2191, 0.0873], ["C", "2i", 0.3734, 0.8963, 0.288], ["C", "2i", 0.3653, 0.211, 0.5438], ["C", "2i", 0.3868, 0.7562, 0.2438], ["C", "2i", 0.3867, 0.1009, 0.647], ["C", "2i", 0.4066, 0.6471, 0.348], ["H", "2i", 0.0291, 0.8725, 0.644], ["H", "2i", 0.032, 0.4809, 0.8338], ["H", "2i", 0.0688, 0.3618, 0.3446], ["H", "2i", 0.1128, 0.8472, 0.793], ["H", "2i", 0.1102, 0.6131, 0.907], ["H", "2i", 0.1219, 0.9719, 0.1007], ["H", "2i", 0.164, 0.3717, 0.6579], ["H", "2i", 0.1855, 0.9194, 0.3538], ["H", "2i", 0.2622, 0.6392, 0.6795], ["H", "2i", 0.1902, 0.2063, 0.5005], ["H", "2i", 0.2026, 0.1147, 0.7162], ["H", "2i", 0.2121, 0.7537, 0.1994], ["H", "2i", 0.2228, 0.6622, 0.4173], ["H", "2i", 0.2612, 0.1918, 0.0225], ["H", "2i", 0.3593, 0.4233, 0.0115], ["H", "2i", 0.3367, 0.4272, 0.5156], ["H", "2i", 0.4007, 0.0026, 0.611], ["H", "2i", 0.4164, 0.5487, 0.3124], ["H", "2i", 0.44, 0.1585, 0.2722], ["H", "2i", 0.4394, 0.4, 0.1607], ["H", "2i", 0.4337, 0.2631, 0.8274], ["H", "2i", 0.4068, 0.8105, 0.9507], ["H", "2i", 0.4566, 0.8068, 0.5283], ["H", "2i", 0.4538, 0.0217, 0.8735], ["O", "2i", 0.0282, 0.0427, 0.9439], ["N", "2i", 0.3617, 0.9951, 0.1819]], "relaxed_in": "r²SCAN+rVV10", "starting_structure": "a measured one from the Crystallography Open Database"}, "values": {"gap_slope_with_pressure_meV_per_GPa": 103, "gap_slope_with_log_volume_eV": -1.21, "least_direct_gap_slope_with_log_volume_eV": -1.54, "hydrostatic_bulk_modulus_GPa": 11.7}, "ground_state": {"method": "r²SCAN+rVV10", "program": "dft", "energy_above_hull_meV_per_atom": 99, "band_gap_eV": 4.53, "magnetic_order": "none"}, "notes_on_the_results": {"notes": ["With 2% less and more volume (steps of 0.02 in ln V), and the shape and atoms relaxed, the pressure changes by +0.26 and −0.21 GPa, which is a bulk modulus of 11.7 GPa. Each 1% of volume changes a by 0.32%, b by 0.32% and c by 0.40%, and the angles too.", "The r²SCAN+rVV10 gap changes by +23 meV when squeezed and by −26 meV when stretched, so dE/d ln V is −1.21 eV and dE/dP is 103.4 meV per GPa.", "The least direct gap changes by +30 meV when squeezed and by −32 meV when stretched, so its dE/d ln V is −1.54 eV and its dE/dP is 131.8 meV per GPa.", "The remaining notes are on the crystal's structure and ground state.", "Its volume ends 6% smaller than in the measured structure from which it began. The calculation leaves out thermal and zero-point expansion."]}, "run_times": {"this_property": ["r²SCAN+rVV10 relaxation in a fixed cell, 11 runs (76 atoms, 84 k-points): from 17 s (2 steps) to 2.1 min (7 steps) on 16 vCPUs, summing to 14 min.", "r²SCAN+rVV10 single point with band energies, 3 runs (76 atoms, 20 k-points, bands at 37 k-points): 8 to 21 s each on 16 vCPUs, summing to 43 s.", "Together these used 3.9 vCPU-hours."]}}